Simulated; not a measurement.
{"formula": "Nb2IrB2", "space_group": "P4/mbm", "property": "orbital make-up of the electronic states", "method": {"name": "r²SCAN, with Löwdin's projections of the states", "program": "our DFT code", "known_error": "In our tests on 61 crystals, our DFT code and VASP agreed within 0.05 eV on a centre and 1 point on a share nine times in ten, but another choice of orbitals often changes a share by 10 to 60% of itself, and typically moves a centre by 0.1 eV, or by 0.3 for an early metal's d and 0.7 for a metal's p."}, "notes": ["Our DFT code projects the states on free atoms' orbitals, made orthogonal by Löwdin's method, and our own script averages over energy, so counts and shares are approximate.", "A shell's centre is the mean energy of the middle 80% of its filled states, over all its element's atoms, and its marks are the means around their 10% and 90% points. Its count includes its share of the bonds, so a formally empty shell has one too.", "Energies are from the Fermi level, and states are counted down to −12 eV, or −17 for Nb 4d and B 2p. A shell may have gaps between its marks, so its centre is a mean and needn't be a level. Weight in a distant band can pull a mark far out, and the centre too.", "Densities of states are of both spins, and are converged to about 5%, except beside narrow peaks and in dips. Those at the Fermi level are averaged over about 0.1 eV, so beside a steep edge they take in its tail.", "The rest of the states lies in shells that aren't named, such as most elements' outer s, or in no orbital, as between the atoms. Most metals' empty p shells aren't projected on, so their neighbours' counts and shares take in part of that weight.", "These states are calculated without spin–orbit coupling, which would split Ir 5d."], "values": {"filled_shells": {"Nb 4d": {"electrons_per_atom": 4.1, "centre_eV": -3.48, "lower_mark_eV": -7.4, "upper_mark_eV": -0.7}, "Ir 5d": {"electrons_per_atom": 7.7, "centre_eV": -4.11, "lower_mark_eV": -6.4, "upper_mark_eV": -1.6}, "B 2p": {"electrons_per_atom": 2.6, "centre_eV": -4.36, "lower_mark_eV": -7.8, "upper_mark_eV": -1.8}}, "states_at_the_fermi_level_per_eV_per_atom": 0.66, "mean_states_per_eV_per_atom_in_ranges_from_the_fermi_level": {"−1.5 to 0 eV": 0.36, "−0.3 to 0 eV": 0.45, "0 to 0.3 eV": 0.62, "0 to 1.5 eV": 0.51}, "shares_at_the_fermi_level_percent": {"Nb 4d": 69, "Ir 5d": 21, "B 2p": 6, "the rest": 4}, "states_at_the_fermi_level_per_eV_per_atom_of_its_element": {"Nb 4d": 1.14, "Ir 5d": 0.7, "B 2p": 0.1}}, "structure": {"cell": {"a": 5.725, "c": 3.663}, "sites": [["Nb", "4g", 0.174, 0.674, 0], ["Ir", "2b", 0, 0, 0.5], ["B", "4h", 0.3846, 0.8846, 0.5]], "relaxed_in": "r²SCAN", "starting_structure": "a calculated one from the Alexandria database"}, "ground_state": {"method": "r²SCAN", "program": "our DFT code", "energy_above_hull_meV_per_atom": 59, "magnetic_order": "none"}, "notes_on_the_results": {"notes": ["Within 1.5 eV of the Fermi level the density of states, per eV and atom and averaged over about 0.1 eV, is highest (0.66) at the Fermi level. It stays above half of that from −0.23 to +1.13 eV. Within 1.5 eV of the Fermi level it is lowest (0.20) at −0.35 eV."]}, "run_times": {"this_property": ["Our DFT code, r²SCAN single point with density of states (10 atoms, 360 k-points, 2,592-point k-mesh for the density of states): 24 s on 16 vCPUs (Intel Xeon)."]}}